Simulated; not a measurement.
{"film": "amorphous In–Ga–Zn oxide (In:Ga:Zn = 1:1:4)", "defect": "an added O₂ molecule", "series": "O₂ molecules in amorphous In–Ga–Zn oxide (In:Ga:Zn = 1:1:4), from site to site", "method": "Plane-wave PAW DFT in our DFT code, at the one k-point (¼, ¼, ¼) and at the film's own fixed lattice. r²SCAN found the structures, with the middle of a smooth cutoff at 330 eV in the searches and then at 540 eV. HSE06, DD-PBE0 and HISS are single points at those structures, at 510 eV. DD-PBE0 has 1/ε∞ = 0.272 of exact exchange, by the film's calculated ε∞, and HISS is a double range-separated hybrid. An even number of electrons was relaxed without spin, and then tested for a lower magnetic state in r²SCAN, but not in the hybrids. \"HSE06, relaxed\" is no single point, but has each structure converged again in HSE06. At each charge DFT relaxed starting structures about the site. Where a first round of those gave a form of the wanted sort, with an even number of electrons, a learned potential proposed more. The lowest form of that sort was taken, which needn't be the lowest in the cell. Where hops were searched, it then settled, step by step, into any lower minimum that it reaches with its charge kept, either over less than 0.2 eV or, if that minimum is no hop away, by a way no higher than its lowest hop. The film wasn't annealed about it. The two added O stay bonded: as a molecule at 0, a superoxide at −1 and a peroxide at −2. Unlike other even forms, the molecule was relaxed with spin, as a triplet, and has to keep at least 1.4 of its spin of 2 on its own atoms. Two separate added O may lie lower, and so may the charge −4, as two oxide ions. The first starts lay within about 3.5 Å of the chosen O, and were followed wherever they relaxed to. No dispersion correction was added, which would lower a molecule's energy in the film. Its turning and rattling are treated as harmonic vibrations, which is crude in a wide void. A formation energy has the Fermi level at the same method's conduction edge, counts O from ½O₂ at rest, and has Kumagai and Oba's correction for a charge's images. A level (q/q′) is the Fermi level at which those charges' lowest forms tie. Unless they say otherwise, levels are counted from the same method's conduction edge in the perfect cell, with its atoms at rest, so a positive one is in the band. The valence edge is that cell's highest filled level, and a level under it means that the holes would rather be in the band. Two charges' forms may lie at different places, and what is calculated from both then includes the energy of that move. The edges are from a 2×2×2 mesh through Γ. Electrons that spread over more than a quarter of the atoms are the band's, and give no value. Atoms' charges and spins, lengths and harmonic wavenumbers are r²SCAN's, the last with all but the defect's own atoms held. A free energy adds the ideal gases, those atoms' modes and an O₂'s spin states, less the chosen O's three modes for each O of the film that those atoms include or replace, and no other change in the film's vibrations or edges. To see whether the glass itself had relaxed, each of r²SCAN's forms was undone and relaxed, which can miss a gain. A form one hop away wasn't, and may include one. It's the end of a hop that was recorded, and others may end lower. In, Ga and Zn count as bonded to O, F or N within 2.65, 2.35 and 2.5 Å, and to Cl within 0.35 more. Two anions are bonded within 2.1 Å, or 2.3 with Cl. A metal's count of O leaves out an added O₂. Its bond to O is broken or made if it passes that length by 0.15 Å on both sides. Coordinates are in Å from the middle of the defect's anions, or from the O that has most of a lone hole, as are a form's distances to the chosen site and to other forms. The film's change leaves out any atom that is added or taken out, with its bonds.", "film's_making": "The film is modelled by 6 cubic, periodic and stoichiometric cells of 156 atoms, with no surface and no hydrogen of their own. A learned potential cooled each from a melt, at 10 K/ps from 1,900 to 700 K, at no pressure. 2 more of this film's cells were dropped for beginning to crystallise. r²SCAN relaxed the cells to zero pressure, though a cube keeps a shear stress of about 1 GPa, and aged them: it put a vacancy (neutral, and +2) or a proton at each O, or a hydride beside each metal atom, relaxed, undid that and relaxed again, and kept any form that was over 0.04 eV lower with no O–O or metal–metal bond. A wider search can still find lower ones. A sputtered or ALD film isn't made so, and its structure may differ.", "known_errors": "At 30 sites of ten such defects in three compositions, r²SCAN's search was repeated with up to twice the starts and other random shakes. Of their 55 forms, 51 kept their energy within 0.05 eV. The other four differed by 0.3 to 0.5 eV (20 to 35% of r²SCAN's mean gap), two each way, so a search can miss a lower form. In cells four times as large, relaxed again in r²SCAN at the lower cutoff and with no new search, 55 formation energies moved by 0.13 eV, and 39 levels by 0.12 (root mean squares; both about 9% of that gap). Those of charged added O, of two holes and of two trapped electrons moved by up to 0.5. At the same structures, 16 r²SCAN levels differed in VASP by 0.04 eV, and 47 formation energies by 0.08 (root mean squares; 3 and 6% of that gap). From each method's conduction edge, 27 two-electron levels of added O, and of N, F or Cl in an O's place, lay on average 0.60 eV higher in r²SCAN than in the RPA with G₀W₀'s edge, and 0.42 higher in HSE06 (20 and 14% of G₀W₀'s gap). DD-PBE0's and HISS's differed from the RPA's by 2 and 4% of it (root mean squares).", "lab_check": "No energy or level of this defect in an amorphous film was compared with a measurement, so those and their trends with composition are unchecked. We found no sound measured energy of a peroxide of In, Ga or Zn. In crystals, the enthalpies of making Li₂O₂, SrO₂ and BaO₂ from their metals' oxides and O₂ were compared with measured ones, at 298 K and with r²SCAN's harmonic modes. HSE06's were too high by 0.29 eV for each added O (a root mean square; 49% of their size), which misses our bar of 0.2 eV, DD-PBE0's by 49%, HISS's by 41% and r²SCAN's by 27%. HSE06's changes between metals were off by 17% of the measured changes, within our bar of 50%. HSE06's gap of amorphous InGaZnO₄ is 21% under measured ones, and DD-PBE0's and HISS's are 8 to 9% over.", "cell": {"atoms": "In12 Ga12 Zn48 O84", "side_Å": 12.49, "film's_density_g/cm³": 5.7}, "site": "cell 1, site 92, an O that was chosen beside its cell's widest void", "cell's_gap_eV": {"r²SCAN": 1.2, "HSE06": 2.38, "DD-PBE0": 3.29, "HISS": 3.28, "HSE06, relaxed": 2.43}, "calculated_static_permittivity_in_the_correction": 12.2, "charges": [{"charge": "0", "starting_structures": "24, of which 7 shared their charge with a band, or had another spin on the molecule", "it_is": "a triplet O₂ molecule", "bonds": ["O–O at 1.228 Å"], "its_anions": [{"atom": "O", "its_metals_(and_how_many_O_each_has)": "Zn at 2.41 Å (4 O)", "Bader_charge_e": -0.09, "spin": 0.88}, {"atom": "O", "its_metals_(and_how_many_O_each_has)": "Zn at 2.22 Å (4 O)", "Bader_charge_e": -0.14, "spin": 0.8}], "from_the_chosen_site_Å": 2.66, "film's_change": {"furthest_move": "O by 0.39 Å"}, "its_own_atoms'_wavenumbers_cm⁻¹": [1406, 269, 195, 155, 110, 87], "formation_energy_eV": {"r²SCAN": 0.23, "HSE06": 0.81, "DD-PBE0": 0.8, "HISS": 0.78, "HSE06, relaxed": 0.74}, "to_add_for_a_free_energy_eV": {"against": "0.2 bar of O₂", "100 °C": 0.62, "250 °C": 0.86}}, {"charge": "−1", "starting_structures": "14, of which 1 shared their charge with a band, or had another spin on the molecule", "it_is": "a superoxide ion", "bonds": ["O–O at 1.322 Å"], "its_anions": [{"atom": "O", "its_metals_(and_how_many_O_each_has)": "Zn at 2.16 Å (4 O), In at 2.41 Å (4 O)", "Bader_charge_e": -0.39, "spin": 0.47}, {"atom": "O", "its_metals_(and_how_many_O_each_has)": "Zn at 2.01 Å (4 O)", "Bader_charge_e": -0.38, "spin": 0.46}], "from_the_chosen_site_Å": 3.07, "film's_change": {"furthest_move": "O by 0.59 Å", "move_over_0.5_Å": "1 O"}, "atoms_within_3.5_Å_xyz": "O -0.18 -0.13 -0.62; O 0.18 0.13 0.62; Zn -0.89 1.59 1.52; Zn -0.91 1.54 -1.78; In 0.68 -2.19 -1.52; O 2.40 -1.06 -1.23; O -1.55 2.48 -0.17; O 1.25 2.07 -1.81; O -2.57 -1.55 0.33; O 0.19 -3.07 0.23; Zn 2.68 0.80 -1.58; O -0.55 -1.43 -2.94; O -0.04 0.64 3.28; Zn 1.53 -0.40 3.04", "its_own_atoms'_wavenumbers_cm⁻¹": [1182, 458, 320, 216, 203, 115], "highest_filled_Kohn–Sham_level,_where_it's_over_the_valence_edge_and_lies_at_the_defect,_from_the_conduction_edge_eV": {"r²SCAN": -0.54, "HSE06": -1.77, "DD-PBE0": -2.69, "HISS": -2.74, "HSE06, relaxed": -1.68}, "formation_energy_eV": {"r²SCAN": -0.29, "HSE06": -0.14, "DD-PBE0": -0.56, "HISS": -0.72, "HSE06, relaxed": -0.17}, "of_which_the_images'_correction_in_r²SCAN_eV": 0.11, "to_add_for_a_free_energy_eV": {"against": "0.2 bar of O₂", "100 °C": 0.7}}, {"charge": "−2", "starting_structures": "40", "it_is": "a peroxide ion", "bonds": ["O–O at 1.502 Å"], "its_anions": [{"atom": "O", "its_metals_(and_how_many_O_each_has)": "Ga at 2.07 Å (4 O), Zn at 2.07 Å (3 O), Zn at 2.14 Å (4 O)", "Bader_charge_e": -0.75}, {"atom": "O", "its_metals_(and_how_many_O_each_has)": "Zn at 2.03 Å (3 O), Zn at 2.15 Å (4 O)", "Bader_charge_e": -0.68}], "from_the_chosen_site_Å": 3.1, "film's_change": {"furthest_move": "O by 0.68 Å", "move_over_0.5_Å": "2 O and 1 Zn", "bonds_broken": "2 Zn–O", "bonds_made": "3 Zn–O"}, "atoms_within_3.5_Å_xyz": "O 0.64 0.29 -0.26; O -0.64 -0.29 0.26; Zn -0.21 -1.11 2.07; Zn 0.71 -0.17 -2.28; Zn 0.26 2.28 -0.95; Ga 2.44 -0.12 0.67; Zn -2.38 0.78 0.94; O 1.43 -0.03 2.30; O -0.67 1.16 -2.50; O -0.14 2.65 1.06; O 0.63 -2.05 -1.99; O -1.72 -0.19 2.83; O 3.21 0.15 -1.01; O 2.73 -2.00 0.66; Ga 2.09 -2.55 -1.01; In 1.51 2.23 2.23", "its_own_atoms'_wavenumbers_cm⁻¹": [798, 497, 396, 340, 280, 231], "highest_filled_Kohn–Sham_level,_where_it's_over_the_valence_edge_and_lies_at_the_defect,_from_the_conduction_edge_eV": {"r²SCAN": -0.51, "HSE06": -1.68, "DD-PBE0": -2.59, "HISS": -2.61, "HSE06, relaxed": -1.6}, "formation_energy_eV": {"r²SCAN": -0.08, "HSE06": -0.07, "DD-PBE0": -0.87, "HISS": -1.01, "HSE06, relaxed": -0.14}, "of_which_the_images'_correction_in_r²SCAN_eV": 0.44, "to_add_for_a_free_energy_eV": {"against": "0.2 bar of O₂", "100 °C": 0.76}}], "between_the_charges'_forms_in_r²SCAN_Å": {"0 and −1": 0.9, "0 and −2": 1.3, "−1 and −2": 2.0}, "levels_from_the_conduction_edge_eV": {"(0/−2)": {"r²SCAN": -0.16, "HSE06": -0.44, "DD-PBE0": -0.84, "HISS": -0.9, "HSE06, relaxed": -0.44}, "(0/−1)": {"r²SCAN": -0.52, "HSE06": -0.95, "DD-PBE0": -1.36, "HISS": -1.5, "HSE06, relaxed": -0.91}, "(−1/−2)": {"r²SCAN": 0.21, "HSE06": 0.07, "DD-PBE0": -0.31, "HISS": -0.29, "HSE06, relaxed": 0.03}}, "correlation_energy_U,_the_second_electron's_level_less_the_first's_eV": {"r²SCAN": 0.73, "HSE06": 1.02, "DD-PBE0": 1.05, "HISS": 1.22, "HSE06, relaxed": 0.94}, "stablest_of_these_charges_at_the_conduction_edge,_before_any_hop": {"r²SCAN": "−1", "HSE06": "−1", "DD-PBE0": "−2", "HISS": "−2", "HSE06, relaxed": "−1"}, "those_methods_agree_on_it": false, "note_on_the_runs": "A run of rough relaxations has up to four, with the time of all and the steps of the longest.", "run_times": ["rough r²SCAN relaxations of a search, in our DFT code, 6 runs (158 atoms): 476 to 1,606 s each on 8 vCPUs (AMD EPYC, Intel Xeon).", "rough r²SCAN relaxations of a search, in our DFT code, 27 runs (156 to 158 atoms): 65 to 3,019 s each on 4 vCPUs (AMD EPYC, Intel Xeon).", "relaxations with a learned potential, and not DFT, 2 runs (158 atoms): 4 to 6 s each on one shared H100.", "r²SCAN relaxation and single point, in our DFT code (158 atoms): 384 s on 16 vCPUs (AMD EPYC).", "single points in HSE06, DD-PBE0, HISS, with the search for lower states, in our DFT code, 3 runs (158 atoms): 56 to 270 s each on one H100.", "HSE06 relaxation and single point, in our DFT code, 3 runs (158 atoms): 30 to 93 s each on one H100.", "r²SCAN force constants by finite differences, in our DFT code, 4 runs (156 to 158 atoms): 347 to 2,484 s each on 8 vCPUs (AMD EPYC, Intel Xeon).", "r²SCAN relaxation and single point, in our DFT code, 2 runs (158 atoms): 174 to 581 s each on 8 vCPUs (AMD EPYC, Intel Xeon).", "the molecule O₂ in each method, in our DFT code (2 atoms): 50 s on one H200.", "rough r²SCAN relaxations of a search, in our DFT code (156 atoms): 11 s on one H200.", "r²SCAN relaxation and single point, in our DFT code (156 atoms): 15 s on one H200.", "single points in HSE06, DD-PBE0, HISS, with the search for lower states, in our DFT code (156 atoms): 35 s on one H200.", "HSE06 relaxation and single point, in our DFT code (156 atoms): 19 s on one H200.", "single points in r²SCAN, HSE06, DD-PBE0, HISS, with the search for lower states, in our DFT code (156 atoms): 98 s on one H200.", "single points in HSE06, with the search for lower states, in our DFT code (156 atoms): 32 s on one H200."]}